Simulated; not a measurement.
{"formula": "LaCo6Ga6", "space_group": "Immm", "property": "Bader charges", "method": {"name": "r²SCAN, with Bader's analysis of the density", "program": "our DFT code", "known_error": "In our tests on over 100 crystals, our DFT code's and VASP's mean charges of an element differed by 0.01 e in the median, and by about 0.3 e at most, in perchlorates, where our DFT code's match a calculation with all the electrons."}, "notes": ["Sites are numbered by element in the order of the structure's list, and are given only where an element's atoms differ by 0.05 e or more.", "A Bader charge is not an oxidation state: in a salt it's usually smaller, and in an alloy it also counts how the atoms share the space.", "Our own script averages the atoms' charges, and gives any maximum of the density on a bond between two like atoms of a non-metal or metalloid to those atoms.", "Electrons between the atoms, as in an electride, count as an atom's unless the density has a maximum there.", "The remaining notes are on the crystal's structure and ground state.", "r²SCAN puts the magnetic metals Cr, Fe and Co too low in energy beside many of their compounds, so one that has been made can seem unstable, most of all where that element is among its competing phases.", "r²SCAN can give a metal moments that are too large, or that the real one lacks, and can choose the wrong order."], "values": {"mean_charges_e": {"La": 1.39, "Co": -0.16, "Ga": -0.07}, "charges_of_unlike_sites_e": {"Ga1": 0.0, "Ga2": -0.12, "Ga3": -0.08}, "mean_basin_volumes_Å3": {"La": 19.4, "Co": 13.0, "Ga": 15.0}}, "structure": {"cell": {"a": 4.977, "b": 8.683, "c": 8.653}, "sites": [["La", "2a", 0, 0, 0], ["Co", "4j", 0.5, 0, 0.2421], ["Co", "8k", 0.25, 0.25, 0.25], ["Ga", "4g", 0, 0.3513, 0], ["Ga", "4h", 0, 0.2923, 0.5], ["Ga", "4i", 0, 0, 0.3468]], "relaxed_in": "r²SCAN", "starting_structure": "a guess, made by putting other elements into another crystal's structure, and relaxing or resizing it with learned potentials"}, "ground_state": {"method": "r²SCAN", "program": "our DFT code", "energy_above_hull_meV_per_atom": 34, "magnetic_order": "ferromagnetic"}, "run_times": {"this_property": ["Our DFT code, r²SCAN single point with Bader charges (13 atoms, 500 k-points, spin-polarised): 52 s on 16 vCPUs (Intel Xeon)."]}}